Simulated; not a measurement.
{"formula": "LaNi4Zn8", "space_group": "I4/mmm", "property": "plasma frequency and Fermi velocity", "method": {"name": "r²SCAN", "program": "The DFT code and BoltzTraP2 26.3.1", "known_error": "In our tests on 28 metals, its plasma frequencies missed the measured ones by 13% in the median and were mostly too high, most of all in the magnets Fe and FeSn, at 1.7 and 2.6 times the measured."}, "notes": ["BoltzTraP2 interpolated the bands from 5019 irreducible k-points. The sums over the Fermi surface are at 300 K, without spin–orbit coupling. The plasma frequency is Drude's, unscreened. All electrons are taken to have one mean free path λ, which isn't calculated. Correlations that make electrons heavier are left out."], "values": {"plasma_frequency_eV": 4.58, "rms_fermi_velocity_1e5_m_per_s": 4.37, "resistivity_times_mean_free_path_1e-16_ohm_m2": 11.0, "lowest_plasma_frequency_eV": 3.4, "highest_plasma_frequency_eV": 5.06, "resistivity_times_mean_free_path_along_best_axis_1e-16_ohm_m2": 9.28, "resistivity_times_mean_free_path_along_worst_axis_1e-16_ohm_m2": 17.7}, "structure": {"cell": {"a": 8.615, "c": 4.99}, "sites": [["La", "2a", 0, 0, 0], ["Ni", "8f", 0.25, 0.25, 0.25], ["Zn", "8i", 0.347, 0, 0], ["Zn", "8j", 0.2683, 0.5, 0]], "relaxed_in": "r²SCAN", "starting_structure": "a calculated one from the Alexandria database"}, "ground_state": {"method": "r²SCAN", "program": "dft", "energy_above_hull_meV_per_atom": 42, "magnetic_order": "none"}, "notes_on_the_results": {"notes": ["The plasma frequency is 5.06 eV in the ab plane and 3.40 along c, with a root mean square of 4.58. On their own k-mesh, these sums have 0.60 states per eV and atom at the Fermi level.", "The resistivity times λ is 9.28 × 10⁻¹⁶ Ω m² in the ab plane and 17.7 along c, with a harmonic mean of 11.0."]}, "run_times": {"this_property": ["r²SCAN single point with band energies (13 atoms, 256 k-points, bands at 51 k-points): 26 s on 4 vCPUs (AMD EPYC).", "r²SCAN single point with band energies, 14 runs (13 atoms, 256 k-points): from 11 s (bands at 120 k-points) to 43 s (bands at 1,255 k-points) on 16 vCPUs (AMD EPYC), summing to 6.5 min.", "BoltzTraP2, band interpolation and Boltzmann transport, 5 runs (13 atoms, 5 bands): from 4 s (51 irreducible k-points) to 25 s (1,881 irreducible k-points) on 4 vCPUs (AMD EPYC), summing to 47 s.", "BoltzTraP2, band interpolation and Boltzmann transport (13 atoms, 5 bands, 5,019 irreducible k-points): 1.7 min on 32 vCPUs (Intel Xeon).", "Together these used 2.7 vCPU-hours."]}}